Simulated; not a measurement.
{"formula": "BaSrAg3", "space_group": "Cmcm", "property": "Bader charges", "method": {"name": "r²SCAN, with Bader's analysis of the density", "program": "our DFT code", "known_error": "In our tests on over 100 crystals, our DFT code's and VASP's mean charges of an element differed by 0.01 e in the median, and by about 0.3 e at most, in perchlorates, where our DFT code's match a calculation with all the electrons."}, "notes": ["Sites are numbered by element in the order of the structure's list, and are given only where an element's atoms differ by 0.05 e or more.", "A Bader charge is not an oxidation state: in a salt it's usually smaller, and in an alloy it also counts how the atoms share the space.", "Our own script averages the atoms' charges, and gives any maximum of the density on a bond between two like atoms of a non-metal or metalloid to those atoms.", "Electrons between the atoms, as in an electride, count as an atom's unless the density has a maximum there."], "values": {"mean_charges_e": {"Ba": 1.27, "Sr": 1.29, "Ag": -0.85}, "charges_of_unlike_sites_e": {"Ag1": -0.75, "Ag2": -0.64, "Ag3": -1.18}, "mean_basin_volumes_Å3": {"Ba": 29.1, "Sr": 23.6, "Ag": 33.5}}, "structure": {"cell": {"a": 4.395, "b": 29.095, "c": 4.79}, "sites": [["Ba", "4c", 0, 0.0726, 0.25], ["Sr", "4c", 0, 0.7958, 0.25], ["Ag", "4c", 0, 0.379, 0.25], ["Ag", "4c", 0, 0.4754, 0.25], ["Ag", "4c", 0, 0.6743, 0.25]], "relaxed_in": "r²SCAN", "starting_structure": "a calculated one from the Alexandria database"}, "ground_state": {"method": "r²SCAN", "program": "our DFT code", "energy_above_hull_meV_per_atom": 7, "magnetic_order": "none"}, "run_times": {"this_property": ["Our DFT code, r²SCAN single point with Bader charges (10 atoms, 432 k-points): 17 s on 16 vCPUs (AMD EPYC)."]}}